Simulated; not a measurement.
{"formula": "Tl3Bi2SbSe6", "space_group": "C2/m", "property": "relaxed structure and formation energy", "method": {"name": "r²SCAN+rVV10", "program": "dft"}, "notes": ["A learned potential took the relaxation's first steps, and DFT finished it. No distortion of lower symmetry was looked for, except any that an order of spins or orbitals brings, so the crystal may be unstable against one.", "The values with spin–orbit coupling rest on a further run, with no atom moved. All the others leave it out. In our tests on four compounds of Pb, formation energies lay 0.12 eV per atom below measured enthalpies on average without the coupling, and 0.03 below with it.", "The hull is built from a list of measured and predicted phases of these elements, in the same method. Most of those were relaxed by a learned potential and then loosely by DFT, which in a few left the potential's cell as it was.", "Without spin–orbit coupling, which lowers free atoms of Tl, Pb, Bi and Po, the cohesive energy is too high.", "A label such as Tl1 counts that element's sites, in the structure's order.", "Our list of phases has no other structure of this formula, so none was compared.", "Its two gaps alone don't show whether spin–orbit coupling has inverted the bands.", "Without spin–orbit coupling, the gap in r²SCAN+rVV10 of a compound of Pb, Bi or Po can be far wider than the real one, as it is in PbTe and Bi₂Te₃."], "caution": "Some of these results are doubtful; see the notes after them.", "values": {"formation_energy_eV_per_atom": -0.464, "energy_above_hull_meV_per_atom": 2, "cohesive_energy_eV_per_atom": 3.06, "band_gap_eV": 0.15, "gap_is_direct": true, "least_direct_gap_eV": 0.15, "density_g_per_cm3": 7.75, "volume_Å3_per_atom": 29.03, "magnetic_order": "none", "formation_energy_with_spin_orbit_eV_per_atom": -0.386, "band_gap_with_spin_orbit_eV": 0.18, "least_direct_gap_with_spin_orbit_eV": 0.22, "dimensions_of_bonding": 3, "is_polar": false, "nearest_neighbours_Å": {"Sb–Se": 2.9, "Bi–Se": 2.95, "Tl–Se": 3.22}, "neighbours": {"Tl1": "6 Se (4 at 3.22 and 2 at 3.26 Å) [TlSe₆ octahedron, angles 80 to 100°]", "Tl2": "6 Se (2 at 3.22, 2 at 3.23 and 2 at 3.25 Å) [TlSe₆ octahedron, angles 80 to 99°]", "Bi": "6 Se (4 at 2.95 and 2 at 2.96 Å) [BiSe₆ octahedron]", "Sb": "6 Se at 2.90 Å [SbSe₆ octahedron]", "Se1": "1 Sb at 2.90 Å, 2 Bi at 2.96 Å and 3 Tl (2 at 3.23 and 1 at 3.26 Å)", "Se2": "1 Sb at 2.90 Å, 2 Bi at 2.95 Å and 3 Tl (2 at 3.22 and 1 at 3.25 Å)"}, "lowest_mixture_of_other_formulas": [{"formula": "TlBiSe2", "space_group": "R-3m", "share_of_atoms": 0.667, "formation_energy_eV_per_atom": -0.505, "structure_is_from": "the Materials Project"}, {"formula": "TlSbSe2", "space_group": "P2_1/m", "share_of_atoms": 0.333, "formation_energy_eV_per_atom": -0.389, "structure_is_from": "the Materials Project"}], "energy_above_that_mixture_meV_per_atom": 2}, "structure": {"cell": {"a": 7.31, "b": 12.656, "c": 7.915, "beta": 107.92}, "sites": [["Tl", "2a", 0, 0, 0], ["Tl", "4g", 0, 0.3308, 0], ["Bi", "4h", 0, 0.1664, 0.5], ["Sb", "2d", 0, 0.5, 0.5], ["Se", "4i", 0.2456, 0, 0.7187], ["Se", "8j", 0.2358, 0.3362, 0.7164]], "relaxed_in": "r²SCAN+rVV10", "before_relaxation": {"source": "a calculated one from the Alexandria database", "space_group": "C2/m", "cell": {"a": 7.419, "b": 12.843, "c": 8.013, "beta": 107.95}, "sites": [["Tl", "2a", 0, 0, 0], ["Tl", "4g", 0, 0.3308, 0], ["Bi", "4h", 0, 0.1664, 0.5], ["Sb", "2d", 0, 0.5, 0.5], ["Se", "4i", 0.2447, 0, 0.7161], ["Se", "8j", 0.235, 0.3363, 0.7143]]}}, "notes_on_the_results": {"notes": ["With a gap as narrow as this crystal's, r²SCAN+rVV10 can put the wrong valley lowest, as it does in Ge.", "Through its 6 Se, each Tl shares edges with 6 Tl, 4 Bi and 2 Sb, and corners with 4 Bi and 2 Sb. Through its 6 Se, Bi shares edges with 6 Tl, 3 Bi and 3 Sb, and corners with 6 Tl. Through its 6 Se, Sb shares edges with 6 Tl and 6 Bi, and corners with 6 Tl.", "The formation energy is relative to hcp Tl, rhombohedral Bi, rhombohedral Sb and trigonal Se.", "The relaxed crystal is itself among the listed phases, one from Alexandria.", "No moments survive from a start with parallel spins.", "The band gap is direct, at Γ."], "on_the_method": {"known_error": "On compounds with a large volume per atom in our tests, it missed measured formation enthalpies by 0.06 eV per atom and volumes by 1.7% on average. Its competing phases and elements may have used any of our builds. Put on one zero, their energies agreed within 0.13 meV per atom in nine of ten, but about one magnetic run in fifty ended in another state."}}, "run_times": {"relaxation_and_ground_state": ["The learned potential PET-MAD, first guess at the structure, which DFT may not use (12 atoms): 13 s on 4 vCPUs (AMD EPYC).", "r²SCAN+rVV10 single point, 4 runs (12 atoms): from 7 s (32 k-points) to 27 s (3×3×3 k-mesh, spin-polarised) on 4 vCPUs, summing to 65 s.", "r²SCAN+rVV10 relaxation, 2 runs (12 atoms): 10 s (63 k-points, 6 steps) and 10 s (5×5×5 k-mesh, 2 steps) on 16 vCPUs (AMD EPYC).", "r²SCAN+rVV10 single point with band energies, 3 runs (12 atoms, 84 k-points): from 5 s (bands at 5 k-points) to 14 s (bands at 135 k-points) on 16 vCPUs (AMD EPYC), summing to 26 s.", "r²SCAN+rVV10+SOC single point with band energies, 2 runs (12 atoms, 32 k-points): 16 s (with a search for the band edges over many further k-points) and 24 s (bands at 7 k-points) on 16 vCPUs.", "Together these used 28 vCPU-minutes."]}}